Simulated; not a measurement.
{"formula": "Ca3Pd2Ge7", "space_group": "Cmmm", "property": "plasma frequency and Fermi velocity", "method": {"name": "r²SCAN", "program": "The DFT code and BoltzTraP2 26.3.1", "known_error": "In our tests on 28 metals, its plasma frequencies missed the measured ones by 13% in the median and were mostly too high, most of all in the magnets Fe and FeSn, at 1.7 and 2.6 times the measured."}, "notes": ["BoltzTraP2 interpolated the bands from 2760 irreducible k-points. The sums over the Fermi surface are at 300 K, without spin–orbit coupling. The plasma frequency is Drude's, unscreened. All electrons are taken to have one mean free path λ, which isn't calculated. Correlations that make electrons heavier are left out."], "structure": {"cell": {"a": 4.222, "b": 26.419, "c": 4.366}, "sites": [["Ca", "2a", 0, 0, 0], ["Ca", "4j", 0, 0.3188, 0.5], ["Pd", "4i", 0, 0.1311, 0], ["Ge", "2c", 0.5, 0, 0.5], ["Ge", "4i", 0, 0.2237, 0], ["Ge", "4i", 0, 0.4185, 0], ["Ge", "4j", 0, 0.0822, 0.5]], "relaxed_in": "r²SCAN", "starting_structure": "a calculated one from the Alexandria database"}, "values": {"plasma_frequency_eV": 4.92, "rms_fermi_velocity_1e5_m_per_s": 6.74, "resistivity_times_mean_free_path_1e-16_ohm_m2": 14.5, "lowest_plasma_frequency_eV": 2.97, "highest_plasma_frequency_eV": 5.85, "resistivity_times_mean_free_path_along_best_axis_1e-16_ohm_m2": 10.4, "resistivity_times_mean_free_path_along_worst_axis_1e-16_ohm_m2": 34.4}, "ground_state": {"method": "r²SCAN", "program": "dft", "energy_above_hull_meV_per_atom": 113, "magnetic_order": "none"}, "notes_on_the_results": {"notes": ["The plasma frequency is 5.85 eV along a, 5.44 along c and 2.97 along b, with a root mean square of 4.92. On their own k-mesh, these sums have 0.41 states per eV and atom at the Fermi level.", "The resistivity times λ is 10.4 × 10⁻¹⁶ Ω m² along a, 12.2 along c and 34.4 along b, with a harmonic mean of 14.5."]}, "run_times": {"this_property": ["r²SCAN single point with band energies, 10 runs (12 atoms, 200 k-points): from 12 s (bands at 85 k-points) to 75 s (bands at 1,380 k-points) on 16 vCPUs (AMD EPYC), summing to 6.1 min.", "BoltzTraP2, band interpolation and Boltzmann transport, 5 runs (12 atoms, 6 bands): from 4 s (179 irreducible k-points) to 47 s (2,760 irreducible k-points) on 4 vCPUs (AMD EPYC), summing to 74 s.", "Together these used 1.7 vCPU-hours."]}}